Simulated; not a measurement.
{"material": "Mo₀.₂₅W₀.₇₅S₂ on ZrSeS", "family": "stacked monolayers of transition-metal dichalcogenides", "design": {"first": "ZrSeS", "second": "Mo0.25W0.75S2"}, "what": "The band offsets of one monolayer on another. The barrier for an electron is the second sheet's conduction edge less the first's, and for a hole the first's valence edge less the second's. Where a sheet's two faces are of different elements, the one named last faces the other sheet. A polar sheet's free structure may be given either way up. No sheet's stability was tested. Structures are Cartesian, in Å.", "method": "Each free sheet is relaxed in r²SCAN+rVV10 within its structure type, after a rough relaxation in PBEsol. Its band edges against the vacuum are HSE06's, with r²SCAN's shift by spin–orbit coupling. A slightly strained common cell, relaxed in r²SCAN+rVV10, adds the dipole that joining makes. It stands for a twisted or incommensurate stack, on which the spacing and binding depend. The sheets' mixing of states and screening of each other are left out, as are excitons, and an alloy is one ordered cell. All is in VASP, without spin polarisation.", "check_against_measurements": {"summary": "Five measured barriers for electrons, all between dichalcogenides of Mo, W or Pt, were missed by 0.07 eV on average, and the difference between two that share a sheet by 0.13 eV, against 0.29 for predicting no change. Three are differences of excitons' energies that neglect their binding, so are probably too small (Baranowski 2017, Catanzaro 2023, Zhao 2024), one is converted from a valence offset (Li 2021, with Goryca 2019's gaps), and the only one from tunnelling spectra was missed by 0.26 eV (Zhang 2025). No polar sheet, no sheet of Zr, Hf or Pd, and no gap or binding energy was checked.", "properties": {"barrier for electrons": {"bar": "missed, with only five measured junctions and four independent changes, where it asks for six of each (their error in a change was 0.13 eV, against 0.29 for predicting none)", "least_change_taken_as_resolved": "0.3 eV"}}, "failed": {"barrier for holes": "an error in a change of 1.12 eV, against a bar of 0.35 and 1.07 for predicting no change, mostly through three doubtful measurements among nine"}}, "caution": "Some of these results are doubtful; see the notes after them.", "first": {"name": "ZrSeS", "formula": "ZrSeS", "structure_type": "octahedra, like CdI₂", "edges_against_the_facing_vacuum_eV": {"r2SCAN": {"valence": -6.17, "conduction": -5.092}, "HSE06": {"valence": -6.421, "conduction": -4.932}, "HSE06_with_spin_orbit_shift": {"valence": -6.305, "conduction": -4.929}}, "edges_in_this_cell's_zone": ["Γ", "M"], "gap_eV": 1.376, "least_direct_gap_eV": 1.981, "vacuum_rise_from_far_to_facing_side_eV": -0.084, "before_relaxing": {"symbols": ["S", "Zr", "Se"], "cell": [[3.6751, 0.0, 0.0], [-1.83755, 3.18273, 0.0], [0.0, 0.0, 17.151943]], "positions": [[-0.0, 2.12182, 7.0], [0.0, 0.0, 8.450097], [1.83755, 1.06091, 10.151943]]}, "relaxed": {"symbols": ["S", "Zr", "Se"], "cell": [[3.73564, 0.0, 0.0], [-1.86782, 3.235159, 0.0], [0.0, 0.0, 17.006284]], "positions": [[-0.0, 2.156773, 7.0], [-0.0, 0.0, 8.38677], [1.86782, 1.078386, 10.006284]]}}, "second": {"name": "Mo0.25W0.75S2", "formula": "MoW3S8", "structure_type": "trigonal prisms, with the metals ordered in a 2×2 cell", "edges_against_the_facing_vacuum_eV": {"r2SCAN": {"valence": -5.96, "conduction": -4.065}, "HSE06": {"valence": -6.17, "conduction": -3.912}, "HSE06_with_spin_orbit_shift": {"valence": -5.996, "conduction": -3.948}}, "edges_in_this_cell's_zone": ["K", "K"], "gap_eV": 2.048, "least_direct_gap_eV": 2.048, "vacuum_rise_from_far_to_facing_side_eV": -0.0, "before_relaxing": {"symbols": ["S", "Mo", "S", "S", "W", "S", "S", "W", "S", "S", "W", "S"], "cell": [[6.3142, 0.0, 0.0], [-3.1571, 5.468258, 0.0], [0.0, 0.0, 17.153204]], "positions": [[-0.0, 1.822753, 7.0], [0.0, 0.0, 8.576602], [-0.0, 1.822753, 10.153204], [-1.57855, 4.556881, 7.0], [-1.57855, 2.734129, 8.576602], [-1.57855, 4.556881, 10.153204], [3.1571, 1.822753, 7.0], [3.1571, 0.0, 8.576602], [3.1571, 1.822753, 10.153204], [1.57855, 4.556881, 7.0], [1.57855, 2.734129, 8.576602], [1.57855, 4.556881, 10.153204]]}, "relaxed": {"symbols": ["S", "Mo", "S", "S", "W", "S", "S", "W", "S", "S", "W", "S"], "cell": [[6.348721, 0.0, 0.0], [-3.17436, 5.498154, 0.0], [0.0, 0.0, 17.122658]], "positions": [[-0.0, 1.835131, 7.0], [-0.0, 0.0, 8.561329], [-0.0, 1.835131, 10.122658], [-1.58509, 4.580588, 7.0], [-1.58176, 2.752206, 8.561329], [-1.58509, 4.580588, 10.122658], [3.17436, 1.832718, 7.002283], [-0.0, 5.491895, 8.561329], [3.17436, 1.832718, 10.120376], [1.58509, 4.580588, 7.0], [1.58176, 2.752206, 8.561329], [1.58509, 4.580588, 10.122658]]}}, "alignment": "type II, with electrons in ZrSeS and holes in Mo₀.₂₅W₀.₇₅S₂, 1.13 eV apart", "barriers_from_first_into_second_eV": {"electron": 0.921, "hole": -0.25}, "stack": {"principal_strains": [[-0.0282, -0.0282], [0.0308, 0.0308]], "spacing_A": 3.317, "rigid_binding_meV_per_A2": 15.78, "rise_of_second_sheet_by_the_dipole_eV": -0.059, "before_relaxing": {"symbols": ["S", "Zr", "Se", "S", "Zr", "Se", "S", "Zr", "Se", "S", "Zr", "Se", "S", "Zr", "Se", "S", "Zr", "Se", "S", "Zr", "Se", "S", "Zr", "Se", "S", "Zr", "Se", "S", "Zr", "Se", "S", "Zr", "Se", "S", "Zr", "Se", "S", "Zr", "Se", "S", "Mo", "S", "S", "W", "S", "S", "W", "S", "S", "W", "S", "S", "Mo", "S", "S", "W", "S", "S", "W", "S", "S", "W", "S", "S", "Mo", "S", "S", "W", "S", "S", "W", "S", "S", "W", "S", "S", "Mo", "S", "S", "W", "S", "S", "W", "S", "S", "W", "S"], "cell": [[13.088929, 0.0, 0.0], [-6.544465, 11.335345, 0.0], [0.0, 0.0, 23.530942]], "positions": [[-1.510261, 9.010146, 10.006284], [-3.020522, 10.463395, 8.619514], [-3.523943, 8.428847, 7.0], [2.013681, 8.138196, 10.006284], [0.50342, 9.591446, 8.619514], [-0.0, 7.556897, 7.0], [5.537624, 7.266247, 10.006284], [4.027362, 8.719496, 8.619514], [3.523942, 6.684947, 7.0], [9.061566, 6.394297, 10.006284], [7.551305, 7.847547, 8.619514], [7.047884, 5.812998, 7.0], [-0.50342, 5.522347, 10.006284], [-2.013681, 6.975597, 8.619514], [-2.517102, 4.941048, 7.0], [3.020522, 4.650398, 10.006284], [1.510261, 6.103647, 8.619514], [1.00684, 4.069098, 7.0], [6.544464, 3.778448, 10.006284], [5.034203, 5.231698, 8.619514], [4.530783, 3.197149, 7.0], [10.068407, 2.906498, 10.006284], [8.558146, 4.359748, 8.619514], [8.054725, 2.325199, 7.0], [0.503421, 2.034549, 10.006284], [-1.006841, 3.487798, 8.619514], [11.578667, 1.45325, 7.0], [4.027363, 1.162599, 10.006284], [2.517102, 2.615849, 8.619514], [2.013681, 0.5813, 7.0], [7.551305, 0.29065, 10.006284], [6.041044, 1.743899, 8.619514], [-1.006841, 11.044695, 7.0], [4.530783, 10.754045, 10.006284], [9.564986, 0.87195, 8.619514], [2.517101, 10.172746, 7.0], [-5.034203, 9.882095, 10.006284], [0.0, 0.0, 8.619514], [6.041044, 9.300796, 7.0], [-1.323962, 4.891817, 16.530942], [-2.962232, 5.837673, 14.969613], [-1.323962, 4.891817, 13.408284], [1.943961, 4.891817, 16.530942], [0.31, 5.831221, 14.969613], [1.943961, 4.891817, 13.408284], [10.126697, 2.059225, 16.528659], [1.940529, 3.007063, 14.969613], [10.126697, 2.059225, 13.410566], [0.31, 2.061713, 16.530942], [-1.320529, 3.007063, 14.969613], [0.31, 2.061713, 13.408284], [5.220502, 4.891817, 16.530942], [3.582232, 5.837673, 14.969613], [5.220502, 4.891817, 13.408284], [8.488426, 4.891817, 16.530942], [6.854464, 5.831221, 14.969613], [8.488426, 4.891817, 13.408284], [3.582232, 2.059225, 16.528659], [8.484993, 3.007063, 14.969613], [3.582232, 2.059225, 13.410566], [6.854464, 2.061713, 16.530942], [5.223935, 3.007063, 14.969613], [6.854464, 2.061713, 13.408284], [-4.596194, 10.559489, 16.530942], [0.31, 0.17, 14.969613], [-4.596194, 10.559489, 13.408284], [-1.328271, 10.559489, 16.530942], [-2.962233, 11.498894, 14.969613], [-1.328271, 10.559489, 13.408284], [6.854465, 7.726897, 16.528659], [-1.331704, 8.674735, 14.969613], [6.854465, 7.726897, 13.410566], [-2.962232, 7.729385, 16.530942], [-4.592761, 8.674735, 14.969613], [-2.962232, 7.729385, 13.408284], [1.94827, 10.559489, 16.530942], [6.854464, 0.17, 14.969613], [1.94827, 10.559489, 13.408284], [5.216193, 10.559489, 16.530942], [3.582232, 11.498894, 14.969613], [5.216193, 10.559489, 13.408284], [0.31, 7.726897, 16.528659], [5.212761, 8.674735, 14.969613], [0.31, 7.726897, 13.410566], [3.582232, 7.729385, 16.530942], [1.951703, 8.674735, 14.969613], [3.582232, 7.729385, 13.408284]]}, "relaxed": {"symbols": ["S", "Zr", "Se", "S", "Zr", "Se", "S", "Zr", "Se", "S", "Zr", "Se", "S", "Zr", "Se", "S", "Zr", "Se", "S", "Zr", "Se", "S", "Zr", "Se", "S", "Zr", "Se", "S", "Zr", "Se", "S", "Zr", "Se", "S", "Zr", "Se", "S", "Zr", "Se", "S", "Mo", "S", "S", "W", "S", "S", "W", "S", "S", "W", "S", "S", "Mo", "S", "S", "W", "S", "S", "W", "S", "S", "W", "S", "S", "Mo", "S", "S", "W", "S", "S", "W", "S", "S", "W", "S", "S", "Mo", "S", "S", "W", "S", "S", "W", "S", "S", "W", "S"], "cell": [[13.088929, 0.0, 0.0], [-6.544465, 11.335345, 0.0], [0.0, 0.0, 23.477585]], "positions": [[-1.51116, 9.008541, 10.102524], [-3.020979, 10.463306, 8.663288], [-3.52422, 8.428119, 7.000234], [2.012975, 8.140583, 10.102015], [0.502522, 9.591815, 8.663769], [4.1e-05, 7.557585, 7.000254], [5.535101, 7.265571, 10.101333], [4.027416, 8.719877, 8.663318], [3.523855, 6.686226, 7.000524], [9.061511, 6.396007, 10.100911], [7.550652, 7.847447, 8.662089], [7.047746, 5.812944, 7.0], [-0.499101, 5.524084, 10.098059], [-2.013562, 6.975417, 8.663192], [-2.516668, 4.941425, 7.000481], [3.023228, 4.648708, 10.098062], [1.510977, 6.104697, 8.662762], [1.007766, 4.069884, 7.00011], [6.544908, 3.778666, 10.10216], [5.03415, 5.231794, 8.66257], [4.53112, 3.19744, 7.000066], [10.068476, 2.911129, 10.095917], [8.557572, 4.360511, 8.662509], [8.053655, 2.32545, 7.00016], [0.505211, 2.034196, 10.088406], [-1.007105, 3.48785, 8.662231], [11.578159, 1.453657, 7.000108], [4.028697, 1.158337, 10.097977], [2.51756, 2.61559, 8.661468], [2.013907, 0.580402, 7.000222], [7.550064, 0.2916, 10.101087], [6.040943, 1.74389, 8.663017], [-1.007564, 11.044114, 7.000712], [4.526122, 10.756557, 10.093912], [9.564266, 0.872583, 8.662105], [2.515799, 10.173514, 7.000341], [-5.037371, 9.878531, 10.095008], [-0.000805, 9.2e-05, 8.6605], [6.040053, 9.300834, 7.000146], [-1.321761, 4.891002, 16.474377], [-2.963589, 5.837849, 14.942844], [-1.324669, 4.888184, 13.416593], [1.941573, 4.891358, 16.475425], [0.308119, 5.829923, 14.943524], [1.936497, 4.890671, 13.414474], [10.124767, 2.058071, 16.472844], [1.938694, 3.009514, 14.946808], [10.127081, 2.053463, 13.421305], [0.310703, 2.064709, 16.477585], [-1.320707, 3.007266, 14.94699], [0.30866, 2.064416, 13.424981], [5.223737, 4.890633, 16.472615], [3.582006, 5.837697, 14.942593], [5.222308, 4.891963, 13.411113], [8.48585, 4.890353, 16.474107], [6.854664, 5.829254, 14.941651], [8.485857, 4.887864, 13.410063], [3.582157, 2.059265, 16.472183], [8.483008, 3.007203, 14.942666], [3.579658, 2.062995, 13.419328], [6.855305, 2.064411, 16.47328], [5.225727, 3.008866, 14.941946], [6.855236, 2.063154, 13.410983], [-4.592069, 10.557986, 16.475114], [0.311317, 0.169857, 14.948568], [-4.590291, 10.562704, 13.419247], [-1.329571, 10.558243, 16.473869], [3.584157, 0.163812, 14.944465], [-1.32905, 10.560624, 13.409031], [6.854231, 7.725688, 16.470934], [-1.333095, 8.676777, 14.941141], [6.857299, 7.728024, 13.415447], [-2.961235, 7.732146, 16.473116], [-4.590592, 8.675971, 14.943202], [-2.961408, 7.73374, 13.410533], [1.951023, 10.557072, 16.472934], [6.855681, 0.169804, 14.942041], [1.953958, 10.555088, 13.411959], [5.214175, 10.557026, 16.476724], [10.127465, 0.15964, 14.945257], [5.218307, 10.556254, 13.419157], [0.308829, 7.726579, 16.469844], [5.212548, 8.673964, 14.943605], [0.307316, 7.725936, 13.41132], [3.582873, 7.731584, 16.473245], [1.95304, 8.674134, 14.941405], [3.583462, 7.731249, 13.411268]]}}, "notes_on_the_results": {"warnings": ["One barrier is too near zero for this method to settle the type of alignment."]}, "run_times": ["r²SCAN+rVV10 relaxation of a free sheet in VASP, on 9×9 k-points (3 atoms): 398 s on 16 vCPUs (AMD EPYC).", "r²SCAN and HSE06 bands of a free sheet in VASP, on 12×12 k-points (3 atoms): 125 s on 16 vCPUs (Intel Xeon).", "r²SCAN bands of a free sheet with spin–orbit coupling in VASP, on 24×24 k-points (3 atoms): 272 s on 16 vCPUs (AMD EPYC).", "r²SCAN+rVV10 relaxation of a free sheet in VASP, on 5×5 k-points (12 atoms): 1,694 s on 16 vCPUs (AMD EPYC).", "r²SCAN and HSE06 bands of a free sheet in VASP, on 6×6 k-points (12 atoms): 238 s on 60 vCPUs (Intel Xeon).", "r²SCAN bands of a free sheet with spin–orbit coupling in VASP, on 6×6 k-points (12 atoms): 165 s on 60 vCPUs (Intel Xeon).", "r²SCAN+rVV10 search for the stack's spacing in VASP, on 2×2 k-points (87 atoms): 2,869 s on 60 vCPUs (AMD EPYC).", "r²SCAN+rVV10 relaxation of the stack in VASP, on 2×2 k-points (87 atoms): 2,315 s on 60 vCPUs (AMD EPYC).", "r²SCAN+rVV10 energy and dipole of the stack in VASP, on 2×2 k-points (87 atoms): 2,504 s on 60 vCPUs (AMD EPYC).", "r²SCAN+rVV10 energy and dipole of the stack's lower sheet in VASP, on 2×2 k-points (39 atoms): 754 s on 60 vCPUs (AMD EPYC).", "r²SCAN+rVV10 energy and dipole of the stack's upper sheet in VASP, on 2×2 k-points (48 atoms): 735 s on 60 vCPUs (AMD EPYC)."]}